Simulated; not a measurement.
{"property": "migration barrier of a dopant or an impurity", "host": "Sc2O3", "host_structure": "bixbyite", "guest": "As", "defect": "interstitial As", "charge": -1, "unpaired_electrons": 0, "choice_of_charge": "A rough first look in r²SCAN tried the charges +5, +3, +1 and −1. This one was taken as the lowest of those over part of the gap. It needn't be the stable one at a given Fermi level.", "definition": "The highest point of the lowest path that was found on which the guest can travel without end in at least one direction, counted from the defect's lowest form (a form is a relaxed local minimum), at a fixed charge and spin. As for diffusion in equilibrium, the path needn't pass through that form, though a guest that starts there has to get out of it first. The guest may take a host atom's site while that atom stays beside it (within 3.3 Å for the lowest form, unless the path has a lower one, and about 4.7 Å on the way, or 0.3 Å more in the larger cell). It leaves out the energy to form the defect, and any trapping at others.", "method": "Plane-wave PAW DFT in our DFT code, on the host's r²SCAN lattice, with the supercell fixed and all atoms free. Forms were relaxed from many starts and joined by climbing-image elastic bands, in r²SCAN at 420 eV, in 80 sites with one mean-value k-point. The search then went on from its low forms and hops in 320 sites with the Γ point. In all it took 154 relaxations and 101 bands in r²SCAN. r²SCAN's barrier is from single points on the deciding structures, at 520 eV with one mean-value k-point. HSE06's adds to each of those the change from r²SCAN to HSE06 in the 80-site cell, where both relaxed the forms and the bands. HSE06 had no search of its own. The barrier has no spin polarisation. Single points at 420 eV, with the searches' k-points, then tested the lowest form and the highest saddle against r²SCAN's triplet and, if that lay under 2.5 eV above, against a start with opposite spins. Warnings about magnetism can come from those. A charged cell has a uniform background, and no correction, which would nearly cancel in a barrier. There is no zero-point, thermal, spin–orbit or added dispersion term.", "known_errors": "Against measured barriers of interstitials, r²SCAN missed 13 in covalent semiconductors, mostly silicon, by 0.11 eV on average (at worst 0.75 too low); 5 of H, Li and He in TiO₂, SnO₂ and In₂O₃ by 0.42 eV on average (at worst 1.15 too low); and 10 loosely measured ones, most in nitrides, by 0.43 eV on average (at worst 1.15 too low). HSE06 did about as well. None was of a halogen or in HfO₂, ZrO₂ or Al₂O₃, and a measured barrier can include trapping or be along a harder direction. The search can miss a lower form or path. A second one, with other random starts and twice the effort, moved 3 of 97 barriers by over 0.1 eV. VASP, on the same structures, came within 0.02 eV of 18 r²SCAN barriers of closed-shell defects in hosts with a gap, on average, and 0.11 at worst.", "migration_barrier_eV": {"r2SCAN": 1.16, "HSE06": 1.16}, "r2SCAN_barrier_is_for_travel": "in all three dimensions", "directions": {"about": "These are r²SCAN's as relaxed, and those by extent count from form A. Directions and planes are in the conventional cell, and stand for their equivalents, which together may span more dimensions than one path does. All but the lowest had a lighter search, and so are upper bounds.", "r2SCAN_barriers_by_extent_of_travel_eV": {"in all three dimensions": 1.16}}, "path": {"about": "Structures and energies here are r²SCAN's as relaxed, before the final single points, and energies count from form A. A letter stands for all of a form's copies by symmetry, and a hop may be taken either way. Up to five of the lowest forms are listed, with those on the path. Other atoms than those named may lie well off their sites.", "forms": {"A": {"r2SCAN_energy_eV": 0.0, "is": "As between the sites. Nearest to the guest are 1 O at 2.01 Å, 1 O at 2.29 Å and 1 Sc at 2.51 Å."}, "B": {"r2SCAN_energy_eV": 0.01, "is": "As between the sites. Nearest to the guest are 1 O at 1.90 Å."}, "C": {"r2SCAN_energy_eV": 0.01, "is": "As 0.6 Å from a site of O, with a displaced O atom 1.9 Å from it. Nearest to the guest are 1 O at 1.86 Å."}, "D": {"r2SCAN_energy_eV": 0.16, "is": "As between the sites. Nearest to the guest are 2 O at 1.96 Å and 1 Sc at 2.40 Å."}, "E": {"r2SCAN_energy_eV": 0.21, "is": "As between the sites. Nearest to the guest are 1 O at 1.87 Å."}}, "hops": [{"hop": 1, "between": ["D", "A"], "largest_moves": "As by 1.5 Å and Sc by 1.2 Å", "r2SCAN_energies_along_it_eV": [0.16, 0.19, 0.68, 1.16, 0.79, 0.31, 0.22, 0.11, 0.0], "is_the_highest": true}, {"hop": 2, "between": ["A", "A"], "largest_moves": "As by 1.1 Å", "r2SCAN_energies_along_it_eV": [0.0, 0.06, 0.15, 0.22, 0.3, 0.15, 0.11, 0.07, 0.0]}], "a_sequence_of_hops_that_repeats": [1, 1, 2], "at_the_highest_saddle": "Nearest to the guest are 1 O at 1.90 Å and 1 O at 2.34 Å."}, "r2SCAN_as_relaxed_by_sites_in_the_supercell_eV": {"80": 1.37, "320": 1.16, "80, for the larger cell's form and saddle": 1.37}, "structures": {"about": "The cells are the host's r²SCAN ones. The atoms are those within 4.5 Å of the guest, in Å from it, as r²SCAN relaxed them. The saddle needn't lie beside the lowest form.", "space_group": "Ia-3 (206)", "conventional_cell_ang": [[9.835, 0.0, 0.0], [0.0, 9.835, 0.0], [0.0, 0.0, 9.835]], "supercell_ang": [[-9.835, 9.835, 9.835], [9.835, -9.835, 9.835], [9.835, 9.835, -9.835]], "lowest_form": ["As 0.00 0.00 0.00", "O 1.69 -1.03 0.37", "O -1.50 1.72 0.24", "Sc 1.24 1.08 -1.90", "Sc -1.92 0.32 1.65", "Sc 0.42 2.39 1.19", "O -0.33 -1.08 2.53", "O 2.03 1.97 -0.25", "Sc 0.50 -2.51 1.28", "O -0.89 -1.29 -2.52", "O -3.07 -0.59 0.10", "Sc -2.19 -2.04 -1.19", "Sc 3.05 0.43 0.93", "O -0.44 1.75 -2.72", "O -0.74 -3.24 -0.28", "O 2.03 -0.62 -2.60", "O 1.96 1.30 2.44", "O -0.75 1.70 2.85", "Sc -1.67 2.90 -1.30", "Sc 2.66 -2.11 -1.21", "Sc 0.56 0.34 3.71", "Sc -1.91 0.31 -3.37", "O -0.36 4.04 0.10", "O 1.94 -3.66 0.06", "Sc 0.56 -1.79 -3.74", "O -3.11 1.76 -2.23", "O -3.10 -1.07 2.79", "O 4.20 -1.00 -0.31", "O -3.48 -0.91 -2.60", "O 1.51 -3.28 -2.62", "O -0.86 -3.69 2.42"], "highest_saddle": ["As 0.00 0.00 0.00", "O 0.98 -0.10 1.62", "O 0.14 1.72 -1.58", "Sc 2.34 0.42 -0.12", "Sc -1.19 -2.25 -0.19", "Sc -1.04 0.11 2.39", "O -2.03 -0.83 -1.66", "Sc -0.98 2.74 -0.17", "O -2.45 -1.20 1.14", "O -2.10 1.60 1.38", "Sc -1.07 0.74 -2.77", "Sc -3.11 0.36 -0.15", "Sc 1.52 -2.02 2.00", "O 2.68 -1.17 -1.51", "O 0.36 -3.04 -1.49", "O -2.47 1.86 -1.45", "O -0.05 -3.26 1.23", "O 2.72 2.03 1.15", "O 3.33 -0.82 1.19", "O -0.10 1.57 3.45", "O -0.05 -0.76 -3.75", "O 3.07 1.63 -1.62", "O 0.36 -1.25 3.61", "Sc 1.46 -2.02 -2.96", "O 0.40 3.74 1.10", "Sc 1.46 2.92 -2.38", "Sc 1.46 2.79 2.62", "O 2.66 -3.44 0.77", "O -2.37 -3.55 -1.23", "O 0.45 1.96 -4.01"]}, "warnings_in_any_run_including_those_set_aside": {"cutoff_below_recommended": "The cutoff of 420 eV is below the recommended 500 eV.", "changed_orbitals": "An atom's p, d or f electrons moved to other orbitals or atoms between two SCF runs.", "neb_end_point": "The last end point is at least 0.147 eV higher than another geometry on the same side of the energy maximum, so the barrier from this end point is underestimated.", "lost_moment": "An atom or the cell lost its initial magnetic moment."}, "run_times": ["a first look at one charge, with several r²SCAN relaxations side by side, in our DFT code (81 atoms): 196 s on 16 vCPUs (AMD EPYC).", "a stretch of the search, which is many r²SCAN relaxations and elastic bands, in our DFT code, 5 runs (81 to 321 atoms): 674 to 6,823 s each on 16 vCPUs (AMD EPYC).", "r²SCAN single point, in our DFT code, 2 runs (81 atoms): 18 to 25 s each on 16 vCPUs (AMD EPYC).", "r²SCAN single point, at the higher cutoff and on the finer mesh, in our DFT code, 4 runs (321 atoms): 157 to 185 s each on 16 vCPUs (AMD EPYC).", "relaxations in r²SCAN and then in HSE06, in our DFT code, 2 runs (81 atoms): 95 to 97 s each on 16 vCPUs (AMD EPYC).", "elastic bands in r²SCAN and then in HSE06, with their ends' relaxations, in our DFT code, 2 runs (81 atoms): 416 to 506 s each on 16 vCPUs (AMD EPYC).", "HSE06 single point, in our DFT code (81 atoms): 65 s on 16 vCPUs (AMD EPYC).", "r²SCAN single points that test a closed shell against spin-polarised states, in our DFT code (321 atoms): 545 s on 16 vCPUs (AMD EPYC).", "r²SCAN and HSE06 single points that test a closed shell against spin-polarised states, in our DFT code, 2 runs (81 atoms): 310 to 372 s each on 16 vCPUs (AMD EPYC)."]}